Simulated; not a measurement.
{"formula": "LaRu2CP", "space_group": "Cmcm", "property": "Mössbauer parameters", "of": {"nucleus": "99Ru"}, "method": {"name": "r²SCAN", "program": "dft", "known_error": "In our tests its isomer shifts missed 11 measured ones by 0.06 mm/s on average, of a range of 1.9."}, "notes": ["The parameters are for atoms at rest. Velocities are for the γ ray of 89.4 keV. The coupling is eQVzz, for the excited level's tabulated quadrupole moment Q of +231 mb (Stone, IAEA, INDC(NDS)-0833, 2021).", "The isomer shift is against Ru metal, from the density at the nucleus by a straight line that is fitted to the measured shifts of 11 sites. Four of those are complex ions, which we calculated in salts of our own choice. We haven't compared this nucleus's calculated couplings with measured ones."], "values": {"sites": {"Ru": {"isomer_shift_mm_per_s": -0.3, "quadrupole_coupling_mm_per_s": 0.34, "Vzz_1e21_V_per_m2": 4.44, "asymmetry": 0.8, "Vzz_axis": "towards a neighbouring C"}}}, "structure": {"cell": {"a": 3.974, "b": 10.979, "c": 7.164}, "sites": [["La", "4c", 0, 0.4515, 0.25], ["Ru", "8f", 0, 0.1668, 0.0547], ["C", "4a", 0, 0, 0], ["P", "4c", 0, 0.729, 0.25]], "relaxed_in": "r²SCAN", "starting_structure": "a calculated one, made by putting other elements into a structure from the Materials Project or the Crystallography Open Database and relaxing it with the learned potential PET-OMat"}, "ground_state": {"method": "r²SCAN", "program": "dft", "energy_above_hull_meV_per_atom": 16, "magnetic_order": "none"}, "notes_on_the_results": {"notes": ["By Löwdin's projections, Ru's d orbitals hold 7.27 electrons, and dxy + dx²−y² − (dxz + dyz)/2 − dz² is +0.37, with z along the axis of Vzz. These counts move charge from anions to cations, so they compare only between sites with like neighbours, and to about 0.03 electron. A positive imbalance makes Vzz more positive, but uneven p orbitals, which aren't counted, often outweigh it."]}, "run_times": {"this_property": ["r²SCAN single point with electric field gradients, 2 runs (10 atoms): 16 s (1,344 k-points) and 21 s (2,700 k-points) on 16 vCPUs (AMD EPYC).", "r²SCAN single point (10 atoms, 540 k-points): 29 s on 4 vCPUs (AMD EPYC).", "Together these used 12 vCPU-minutes."]}}